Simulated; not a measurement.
{"step": "CHCHCH* → C2H2* + CH*", "face": "Co(0001)", "about": "Part of a network of reactions for the thermal atomic layer deposition of Co on itself. The slab was cut from the crystal at rev-vdW-DF2's lattice (a = 2.478, c = 4.003 Å), and is 6.0 Å thick, with its lowest 50% of atoms held. It's a magnet in rev-vdW-DF2, with up to 1.7 μB on an atom, and the learned potentials that proposed its structures take no spin. In rev-vdW-DF2's tests of this slab with Cl, CO and an adatom, a finer k-mesh than the energies' moved an energy of adsorption by up to 0.02 eV (1.2%), a wider cell (where the site was the same) by 0.01 eV (0.7%), and more held layers by 0.02 eV (0.9%), where the percentages are of those energies' mean size. r²SCAN+rVV10 makes the clean slab a stronger magnet than rev-vdW-DF2 does (1.80 μB an atom against 1.67), and can stand apart on it: counted from CH₄ and H₂, it puts a C atom 0.67 eV higher, against at most 0.13 on the pure metals without spin.", "method": "Plane-wave PAW DFT in our DFT code. rev-vdW-DF2 made the structures and vibrations, from starts that learned potentials proposed, and r²SCAN+rVV10, optB88-vdW and RPBE are single points on those structures. optB88-vdW is close kin to rev-vdW-DF2, so their agreement shows little, and RPBE has no dispersion, so it binds large fragments too weakly. A star marks what is adsorbed. Each fragment is alone in its cell on a clean face, where a film that grows is crowded and rough. Energies are electronic, with no zero-point energy unless they say so. The slab is Co64, with its lowest 32 atoms held, in a cell of 0.85 nm² by 22.5 Å, with a dipole correction. Its k-mesh is 2×2 shifted for structures and 3×3 shifted for energies, which are extrapolated from a Gaussian smearing of 0.2 eV. Each energy had a search for lower electronic states. rev-vdW-DF2's also tested for a magnet, and the other methods have spin only where it found one. Wavenumbers are with the slab held still, so by the reduced mass the stretch of a bond to one of its atoms is too low, by up to about half where that atom is much the lighter. Reactants and products are each at their lowest found, and apart, from runs that aren't among those timed here. Atoms count as bonded within 1.22 times the sum of their covalent radii plus 0.1 Å, and hollows of different stacking aren't told apart.", "search": "The learned potential PET-MAD began 18 scans and 40 guesses with the bonds half made, and refined the lowest, which it also tried at 24 other places. Another learned potential climbed from 32 copies of the lowest tops. DFT tried 3 of the lowest paths, and a lower one may exist. Moves between sites and conformers are taken to be faster than the step. One calculator jumped between all these structures, which is the likely cause of any warning on its trajectory's energy.", "known_errors": ["Against 15 barriers of small molecules on Ru, Rh, Ir and NiAl, derived from measurements (three are those of functionals that match molecular beams, one of them RPBE), the mean absolute error was 0.41 eV (46% of the mean size) in rev-vdW-DF2, 0.50 (55%) in r²SCAN+rVV10, 0.35 (39%) in optB88-vdW and 0.16 (18%) in RPBE. On average rev-vdW-DF2 put the 7 from the gas 0.56 eV (77%) too low, the 5 splittings on the surface 0.29 eV (31%) too low and the 3 recombinations 0.28 eV (22%) too high. In rev-vdW-DF2, 29 differences between them of over 0.2 eV (0.87 on average) were 58% off, and 86% had the right sign. So rev-vdW-DF2 missed our pass mark (0.2 eV and 25%, with differences under 50% off and 85% right in sign). RPBE met it. Trends between faces are barely tested. No measured case had a halogen, a precursor or a large ligand, or was on Mo or a silicide.", "A random 162 steps were searched again on PET-MAD alone, about three times as hard and from another seed. In rev-vdW-DF2 its top was over 0.1 eV lower (about 14% of a typical barrier) in 24, and that much higher in 11. Only 10 of the lower ones were converged saddles that lead to the products, and those were at most 0.5 eV lower.", "As a test of the program alone, VASP made r²SCAN+rVV10 single points on the same structures for 1099 steps of smaller fragments without spin. Its barriers differed from our DFT code's by a mean 0.004 eV (0.6% of their mean size), and by at most 0.03."], "outcome": "The top is a saddle that was converged on DFT's forces, with a negative curvature along its mode. DFT relaxations from its two sides gave the structures before and after it. Those could stop at 0.05 eV/Å, so either may be a shelf and no true minimum. It's the highest point of a path of several stages, not all of which DFT followed. This stage only stretches the bond past its limit, and the step then ends over a later saddle, 0.01 eV lower in rev-vdW-DF2.", "top_above_the_reactants_eV": {"rev-vdW-DF2": 0.64, "r²SCAN+rVV10": 0.91, "optB88-vdW": 0.7, "RPBE": 0.73, "range": "0.27 eV, 36% of their mean size (0.27 eV without RPBE)"}, "reaction_energy_eV": {"rev-vdW-DF2": -0.31, "r²SCAN+rVV10": -0.07, "optB88-vdW": -0.28, "RPBE": -0.24, "range": "0.24 eV, 107% of their mean size (0.24 eV without RPBE)", "signs": "agree"}, "rates": {"about": "By transition-state theory, at kT/h over the highest in free energy of the top and the two sides, with no tunnelling, diffusion or count of equivalent paths. Where two fragments meet, a constant is per site, and is to be multiplied by both coverages. The adsorbate's atoms vibrate harmonically on a rigid slab, with imaginary modes and those under 50 cm⁻¹ raised to that, which understates the entropy of what is loosely bound.", "°C": [200, 300, 400], "forward": {"rev-vdW-DF2_zero_point_change_to_the_top_eV": -0.06, "rev-vdW-DF2_prefactor_over_the_top_at_300_°C_per_s": "7.0e+12", "log10_rate_constant_per_s": {"rev-vdW-DF2": [6.5, 7.7, 8.5], "r²SCAN+rVV10": [3.7, 5.4, 6.5], "optB88-vdW": [5.9, 7.2, 8.1], "RPBE": [5.6, 6.9, 7.9], "range": [2.8, 2.3, 2.0], "range_without_RPBE": [2.8, 2.3, 2.0]}}, "backward": {"rev-vdW-DF2_zero_point_change_to_the_top_eV": 0.01, "rev-vdW-DF2_prefactor_over_the_top_at_300_°C_per_s": "6.5e+12", "log10_rate_constant_per_s": {"rev-vdW-DF2": [2.6, 4.4, 5.7], "r²SCAN+rVV10": [2.3, 4.2, 5.5], "optB88-vdW": [2.2, 4.1, 5.4], "RPBE": [2.4, 4.2, 5.5], "range": [0.4, 0.3, 0.3], "range_without_RPBE": [0.4, 0.3, 0.3]}}}, "in_rev-vdW-DF2": {"apart": {"CHCHCH*": "C to 3 Co (×2); C to 1 Co", "CH*": "C to 3 Co", "C2H2*": "C to 3 Co (×2)"}, "along_the_path": {"before": {"eV_against_the_top_on_the_structures_mesh": -0.4, "parting_C1–C3_Å": 1.47, "bonded": "C to 3 Co (×3)"}, "top": {"eV_against_the_top_on_the_structures_mesh": 0.0, "parting_C1–C3_Å": 1.97, "bonded": "C to 3 Co (×3)"}, "after": {"eV_against_the_top_on_the_structures_mesh": -0.01, "parting_C1–C3_Å": 2.19, "bonded": "C to 3 Co (×3)"}}, "at_the_top": {"bonds_to_the_slab_Å": {"C1–Co(s)": [1.81, 1.92, 1.95], "C3–Co(s)": [1.97, 2.07, 2.14], "C5–Co(s)": [1.94, 2.01, 2.02]}, "own_bonds_Å": {"C1–H2": 1.1, "C3–H4": 1.1, "C3–C5": 1.43, "C5–H6": 1.1}, "bader_charge_e": -1.06, "bader_charges_e": {"C1": -0.51, "H2": 0.07, "C3": -0.32, "H4": 0.08, "C5": -0.44, "H6": 0.07}, "work_function_eV": {"clean": 5.21, "with_it": 4.52}, "d_band_centre_of_the_bonded_atoms_when_clean_eV": -1.39, "moment_of_the_cell_μB": {"clean": 106.89, "with_it": 103.72}, "largest_move_of_a_slab_atom_Å": 0.25, "wavenumbers_cm-1": "137 242 280 312 359 434 493 564 714 749 840 877 968 1090 1120 2954 2995 3011", "structure_Å": "C1 0.00 0.00 1.29; H2 0.18 -0.16 2.36; C3 -1.68 1.00 1.53; H4 -1.90 0.58 2.52; C5 -1.55 2.42 1.41; H6 -1.61 3.03 2.32; Co(s) -1.46 -0.51 0.14; Co(s) 1.13 -0.55 -0.02; Co(s) -0.10 1.64 0.23; Co(s) -2.79 1.64 0.03; Co(s) -1.42 3.78 0.03"}}, "doubts": ["Some of these results are doubtful; see the notes after them."], "notes_on_the_results": {"doubts": ["On a rigid slab the saddle has no imaginary mode, so its lowest one is left out of the rates."]}, "run_times": ["a search for a fragment's poses with the learned potential PET-MAD (70 atoms): 416 s on 16 vCPUs (AMD EPYC).", "a search for a step's saddles with the learned potential PET-MAD (70 atoms): 735 s on 16 vCPUs (Intel Xeon).", "rev-vdW-DF2 search for a saddle and its ends in our DFT code, with the learned potential PET-MAD choosing the steps, 5 runs (70 atoms): 335 to 3,076 s each on 16 vCPUs (AMD EPYC, Intel Xeon).", "rev-vdW-DF2 relaxation of a slab in our DFT code (64 atoms): 82 s on 16 vCPUs (Intel Xeon).", "rev-vdW-DF2 single point on a slab in our DFT code, with a search for lower electronic states, 3 runs (64 to 70 atoms): 138 to 294 s each on 16 vCPUs (Intel Xeon).", "r²SCAN+rVV10 single point on a slab in our DFT code, with a search for lower electronic states, 2 runs (64 to 70 atoms): 241 to 642 s each on 16 vCPUs (AMD EPYC, Intel Xeon).", "optB88-vdW single point on a slab in our DFT code, with a search for lower electronic states, 2 runs (64 to 70 atoms): 277 to 287 s each on 16 vCPUs (Intel Xeon).", "RPBE single point on a slab in our DFT code, with a search for lower electronic states, 2 runs (64 to 70 atoms): 124 to 532 s each on 16 vCPUs (AMD EPYC, Intel Xeon).", "searches for saddles and their ends with a learned potential, and not DFT (70 atoms): 15 s on one shared H100.", "rev-vdW-DF2 force constants of an adsorbate by finite differences in our DFT code (70 atoms): 1,023 s on 16 vCPUs (AMD EPYC)."]}